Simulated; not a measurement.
{"formula": "BaSrAgZn", "space_group": "F-43m", "property": "optical response and colour of a metal", "method": {"name": "r²SCAN", "program": "dft", "known_error": "In our tests on 21 metals, its reflectance near 633 nm missed the measured one by 4 percentage points in the median, but by 19 to 28 in copper, TiN and AuAl₂, and in an earlier test by 38 in VN."}, "notes": ["The spectrum is that of independent particles, without local fields or spin–orbit coupling. The free electrons' damping isn't calculated, but taken as 0.1 eV. The transitions between bands are smeared by 0.1 eV, and their lifetimes, which would smooth peaks and dips, are left out.", "A reflectance is a flat surface's at normal incidence, and the colour is that of its mirror reflection in daylight. They and ε are means over polarisations. The film is free-standing and has that mean ε, and the sunlight is AM1.5G. The sphere is far smaller than the wavelength, and a value for a range is a mean over photon energy. The dip is the lowest clear local minimum from 390 to 750 nm, and its place is only rough.", "r²SCAN puts the filled d bands of Ag too high, so any transitions from them begin too low, in a true metal by some tenths of an eV.", "The lowest plasmon is taken as the first energy at which ε₁ rises through zero with an ε₂ under 2, or under 5 if that zero is sharp. The strongest peak of energy loss can lie far higher."], "structure": {"cell": {"a": 7.988}, "sites": [["Ba", "4a", 0, 0, 0], ["Sr", "4b", 0.5, 0.5, 0.5], ["Ag", "4c", 0.25, 0.25, 0.25], ["Zn", "4d", 0.75, 0.75, 0.75]], "relaxed_in": "r²SCAN", "starting_structure": "a calculated one from the Alexandria database"}, "values": {"unscreened_plasma_energy_of_free_electrons_eV": 4.27, "lowest_plasmon_eV": 6.87, "interband_onset_eV": null, "reflectance_percent": {"450 nm": 50, "550 nm": 41, "633 nm": 45, "650 nm": 48}, "permittivity_at_633_nm": {"ε1": -2.4, "ε2": 6.8}, "dip_in_reflectance": {"wavelength_nm": 520, "reflectance_percent": 39}, "interband_ε2": {"0.5 eV": 78, "0.75 eV": 31, "1 eV": 13, "1.25 eV": 8.9, "1.5 eV": 7.8, "2 eV": 6.6, "3 eV": 6.7, "5 eV": 3.5}, "plasmonic_quality_−ε1/ε2_at_633_nm": 0.35, "colour_CIELAB": {"L*": 70, "a*": 7, "b*": -8, "C*": 11}, "sunlight_absorbed_by_an_opaque_piece_percent": 40, "daylight_through_a_10_nm_film_percent": 48, "absorption_of_a_small_sphere_in_water_um2_per_um3": {"400 to 700 nm": 31, "700 to 1350 nm": 11}, "mean_interband_ε2_from_800_to_2500_nm": 22}, "ground_state": {"method": "r²SCAN", "program": "dft", "energy_above_hull_meV_per_atom": 67, "magnetic_order": "none"}, "notes_on_the_results": {"notes": ["The mean ε₁ first rises through zero at 3.84 eV, but with an ε₂ of 2.9 that is too damped to count as a plasmon. With such a loss a zero counts only if its width is under a fifth of its energy, and this one's width is 0.89 eV. The lowest zero that is sharp, or has little loss, is the plasmon at 6.87 eV.", "Up to 8 eV, the mean ε₂ of the transitions between bands has local peaks of 10 at 2.7 eV, 6.0 at 4.4 eV and 2.6 at 7.3 eV. It is already over 1 at 0.3 eV, the lowest energy that is looked at, so no onset is given. A clear window, in which it stays under 1 just above the plasmon, is looked for only where the plasmon lies under 5 eV.", "Between 0.5 and 5 eV, a small sphere of it in water absorbs with its most prominent peak at 3.46 eV, where its cross-section for each volume is 110 μm² per μm³ and ε is −2.6 + 3.1i. The sphere's plasmon needs ε₁ near −3.5 and a small ε₂."]}, "run_times": {"this_property": ["r²SCAN single point with independent-particle optics (4 atoms, 8×8×8 k-mesh, 72 bands, k·p interpolation between the k-points): 41 s on 4 vCPUs (Intel Xeon)."]}}